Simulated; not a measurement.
{"capacitor": "A film of wurtzite AlN (0001), 8 cation planes thick, at the polar bulk's lattice, between W-ended WN(0001) electrodes", "model": "It's a periodic stack at 0 K, which starts as one domain with abrupt, coherent interfaces, though the search may move their outermost anions. One slab of the electrode joins the film's top to the next image's bottom, which shorts the capacitor. The cell's area is 58.3 Å², each plane has 7 of the film's cations, and the electrodes are strained onto it. Unless a change is named, the film starts stoichiometric, in whole bilayers. Polarisation is counted from the flat, layered form's, so it points to the metal-polar face.", "method": "Plane-wave PAW DFT in VASP 6.6.1 at 520 eV, with 4 irreducible k-points, Gaussian smearing of 0.15 eV and no spin. For each face the learned potential PET-MAD proposed structures, from a basin-hopping search of the registry and the outermost atoms' places, at one orientation of the electrode. Where it found several low ones, they were ranked by three DFT steps each, in a film of 6 cation planes whose middle was held as in the bulk. The whole stack's atoms and its third cell vector were then relaxed in r²SCAN+rVV10, with PET-MAD proposing the steps. Every other method is a single point on that structure. A barrier is the distance from the Fermi level to the film's band edge, extrapolated to its outermost cations along the straight line of the electrostatic potential at its middle's atoms, whose slope is the field. In a polar (001) fluorite that line is fitted with a tail from each face, which falls to 31% a plane, so its field is the one that the middle would have without the faces' distortions. r²SCAN+rVV10's edges are those of a crystal that repeats the film's middle, on a Γ-centred mesh and without spin–orbit coupling. Each other method's edges are those, moved by its difference from r²SCAN+rVV10 in the bulk. r²SCAN+rVV10, PBEsol, LDA and RPBE, whose gaps are too small, are each self-consistent in the whole stack, as is TASK, whose gap is wider. The values with HSE06's edges keep r²SCAN+rVV10's potential and Fermi level in the stack. The polarisation is the Berry phase of the crystal that repeats the middle, and the displacement field adds the electrons' response to the film's field, by PBEsol's optical permittivity. A layer's offset is null where it lacks a fifth or more of the bulk's anions. A contact is a pair within 1.2 times the sum of its covalent radii, and isn't a bond where anions lie between two metals.", "known_errors": "These ideal interfaces miss our marks against measured ones, which are rough, oxidised and full of defects. Our 52 barriers with HSE06's edges are a mean of 0.6 eV (28%) off, counting three that we couldn't calculate as wholly wrong, and their changes between electrodes 0.47 eV (94%), with 71% of signs right. In GaN the Fermi level always came out too near the valence band, by up to 1.2 eV. In our own tests, HSE06 in the whole stack differed from its edges alone by a mean of 0.15 eV, and by up to 0.7 (25%). An electrode twice as thick moved two stacks' barriers by up to 0.07 eV (3%), and Quantum ESPRESSO matched VASP's PBEsol barriers to a mean of 0.01 eV (under 1%). The barriers' changes on switching also miss our mark. Eight are a mean of 0.7 eV (130%) from measured ones, which is worse than guessing no change. SrRuO₃'s screening length on BaTiO₃ is 2.1 and 3.4 times two measured ones. An electrode twice as thick moved two stacks' changes by 0.05 eV (14 and 10%). Faces of nearly the same energy can have very different barriers, and the search can miss a lower one. Between HfO₂, Hf₀.₅Zr₀.₅O₂ and ZrO₂ on one electrode, beyond the usual shift between those films, 30% of the barriers differed by over 0.25 eV (14% of their mean), and the worst by 2.5 eV, which can reverse the change on switching. So such a difference may come from the face that was found, and not from the film or electrode.", "numerical_checks": "The relaxation took 6 DFT points, and left a largest force of 0.038 eV/Å. A single point with spin ended with moments of up to 0.30 µB, on W, and an energy 0.043 eV a cell lower. A finer k-mesh moves PBEsol's barriers by up to 0.004 eV (0.1% of its gap), and the voltage across the film from 0.712 to 0.706 V (by 1%). Spin moves r²SCAN+rVV10's barriers by up to 0.004 eV (0.1% of its gap), and the voltage across the film from 0.739 to 0.744 V (by 1%).", "the_film's_bulk": {"lattice": "stress-free", "atoms_in_its_cell": 4, "that_cell's_r²SCAN+rVV10_edges_A": [3.101, 3.101, 4.968], "angles_deg": [90.0, 90.0, 120.0], "gaps_eV": {"r²SCAN+rVV10": 4.93, "PBEsol": 4.22, "LDA": 4.32, "RPBE": 4.34, "TASK": 6.01, "HSE06": 5.67}, "the_polar_phase's_r²SCAN+rVV10_polarisation_across_the_film_uC_per_cm2": 135.2, "its_PBEsol_optical_permittivity": 4.7}, "the_electrodes": {"crystal": "NiAs-type WN", "face": "W-ended WN(0001)", "r²SCAN+rVV10_bulk_a_b_c_A": [2.826, 2.826, 5.783], "principal_strains_to_fit_the_film_percent": [-3.2, -3.2], "atomic_planes": 9, "atoms_in_its_first_plane": {"W": 9}}, "on_switching": {"about": "The downward state is the upward one inverted. Each polarity has its own lowest interfaces, so these include any change in their bonding or registry, which a real electrode may not follow. The effective screening length is ε₀ times the barrier's change over the displacement field's, and is negative where that bonding outweighs the imperfect screening.", "either_electrode": {"electron_barrier_with_the_polarisation_pointing_away_less_towards_it_eV": {"r²SCAN+rVV10": -0.74, "PBEsol": -0.71, "LDA": -0.71, "RPBE": -0.73, "TASK": -0.76, "the_methods_agree_in_sign": "yes", "PBEsol_on_a_finer_k-mesh": -0.71, "r²SCAN+rVV10_with_spin": -0.74}, "r²SCAN+rVV10_effective_screening_length_A": -0.024}}, "polarised_upwards": {"outcome": "It stays polar, with 101% of the bulk's polarisation across its middle.", "between_the_outermost_cation_planes_A": 17.46, "barriers_at_the_bottom_and_top_eV": {"HSE06's edges on r²SCAN+rVV10's line-up": {"for_electrons": [2.43, 3.17], "for_holes": [3.26, 2.52]}, "r²SCAN+rVV10": {"for_electrons": [2.33, 3.07], "for_holes": [2.61, 1.88]}, "PBEsol": {"for_electrons": [1.87, 2.58], "for_holes": [2.37, 1.66]}, "LDA": {"for_electrons": [1.96, 2.67], "for_holes": [2.38, 1.67]}, "RPBE": {"for_electrons": [1.94, 2.68], "for_holes": [2.42, 1.68]}, "TASK": {"for_electrons": [3.11, 3.88], "for_holes": [2.92, 2.15]}, "PBEsol_on_a_finer_k-mesh": {"for_electrons": [1.87, 2.58], "for_holes": [2.37, 1.66]}, "r²SCAN+rVV10_with_spin": {"for_electrons": [2.33, 3.08], "for_holes": [2.61, 1.87]}}, "upward_field_in_the_film_MV_per_cm": {"r²SCAN+rVV10": 4.2, "PBEsol": 4.1, "LDA": 4.1, "RPBE": 4.2, "TASK": 4.4}, "r²SCAN+rVV10_in_the_middle": {"upward_polarisation_of_its_structure_at_no_field_uC_per_cm2": 137.1, "upward_displacement_field_uC_per_cm2": 138.9, "strain_across_the_film_percent": 0.2}, "r²SCAN+rVV10_cation_planes_from_the_bottom": {"height_A": [0.0, 2.49, 4.98, 7.46, 9.95, 12.44, 14.93, 17.46], "cations'_offset_above_their_layer's_anions_A": [0.6, 0.6, 0.6, 0.6, 0.6, 0.6, 0.6, 0.64], "that_offset_in_the_bulk_A": [0.59, 0.59, 0.59, 0.59, 0.59, 0.59, 0.59, 0.59], "states_at_the_Fermi_level_per_eV_and_cation": [0.012, 0.001, 0.00011, 1.7e-05, 9.6e-05, 0.00064, 0.007, 0.046], "cations'_mean_Bader_charge_e": [2.39, 2.4, 2.4, 2.4, 2.4, 2.4, 2.4, 2.23]}, "r²SCAN+rVV10_interfaces": {"bottom": {"outermost_cations_to_the_electrode's_first_plane_A": 2.65, "that_plane's_buckling_A": 0.13, "outermost_non-metals'_heights_beyond_those_cations_A": {"N": [0.45, 0.45, 0.45, 0.66, 0.67, 0.67, 0.82]}, "contacts_from_the_film_to_the_electrode": [{"pair": "N–W", "per_nm2": 20.6, "shortest_and_mean_A": [2.18, 2.35]}, {"pair": "Al–W", "per_nm2": 30.9, "shortest_and_mean_A": [2.73, 3.08]}], "Bader_charge_of_the_electrode's_nearer_half_e_per_nm2": 3.98, "outermost_non-metals'_mean_Bader_charges_e": {"N": -2.15}, "search": "Of 192 structures relaxed on PET-MAD, no other was distinct and low enough to try in DFT."}, "top": {"outermost_cations_to_the_electrode's_first_plane_A": 2.64, "that_plane's_buckling_A": 0.14, "outermost_non-metals'_heights_beyond_those_cations_A": {"N": [-0.67, -0.65, -0.64, -0.64, -0.63, -0.62, -0.62]}, "contacts_from_the_film_to_the_electrode": [{"pair": "Al–W", "per_nm2": 27.5, "shortest_and_mean_A": [2.76, 3.04]}], "Bader_charge_of_the_electrode's_nearer_half_e_per_nm2": -4.93, "outermost_non-metals'_mean_Bader_charges_e": {"N": -2.4}, "search": "PET-MAD relaxed 192 structures, and DFT tried 4. In J/m² over the chosen one they had 0.00, 0.03, 0.46, 0.44 in r²SCAN+rVV10, roughly, and 0.00, 0.10, 0.18, 0.19 on PET-MAD."}}, "r²SCAN+rVV10_structure": {"formula": "N92Al56W45", "cell_A": [[-1.55, 8.056, 0.0], [-7.752, 2.685, 0.0], [0.402, -0.216, 34.607]], "only_these_atoms_are_printed": "those from 0.7 Å inside the outermost cations' planes to 3.7 Å outside", "atoms_x_y_z_A": "W -8.37 9.48 -2.72; W -7.13 4.13 -2.72; W -3.11 7.88 -2.72; W -2.51 5.03 -2.64; W -4.66 3.37 -2.63; W -2.14 2.34 -2.63; W -5.85 8.71 -2.60; W -5.03 6.08 -2.60; W -7.72 6.70 -2.60; N -3.10 3.58 -0.82; N -6.19 3.58 -0.67; N -1.55 0.91 -0.67; N -1.56 6.27 -0.66; N -7.77 6.35 -0.45; N -4.71 6.21 -0.45; N -6.12 8.93 -0.45; Al -7.75 2.69 -0.07; Al -4.65 2.65 0.00; Al -1.52 2.71 0.00; Al -3.13 5.39 0.00; Al -6.26 5.38 0.02; Al -7.72 8.11 0.02; Al -4.63 8.01 0.02; N -6.19 5.37 16.79; N -7.76 8.05 16.81; N -9.29 10.74 16.82; N -3.09 5.38 16.82; N -4.67 8.07 16.83; N -4.63 2.71 16.84; N -1.54 2.66 16.84; Al -1.55 0.86 17.45; Al -6.24 8.97 17.45; Al -6.18 3.60 17.46; Al -7.73 6.24 17.46; Al -3.06 3.60 17.46; Al -4.66 6.28 17.46; Al -1.54 6.27 17.47; W -4.26 3.06 20.03; W -1.66 2.19 20.03; W -5.28 8.42 20.06; W -2.19 4.85 20.09; W -7.87 9.32 20.10; W -2.71 7.54 20.11; W -6.83 3.97 20.15; W -4.78 5.75 20.17; W -7.34 6.63 20.17"}}, "run_times": ["r²SCAN+rVV10 relaxation of the film's bulk crystal in VASP (4 atoms): 126 s on 32 vCPUs (AMD EPYC).", "r²SCAN+rVV10, PBEsol, LDA, RPBE, TASK band edges of the film's bulk crystal in VASP (4 atoms): 22 s on 32 vCPUs (AMD EPYC).", "HSE06 band edges of the film's bulk crystal in VASP (4 atoms): 49 s on 32 vCPUs (AMD EPYC).", "r²SCAN+rVV10 Berry phases and PBEsol optical permittivity of the film's bulk crystal in VASP (4 atoms): 206 s on 32 vCPUs (Intel Xeon).", "r²SCAN+rVV10 relaxation of an electrode's bulk crystal in VASP (4 atoms): 289 s on 16 vCPUs (Intel Xeon).", "search for an interface's structure with the learned potential PET-MAD, 2 runs (137 atoms): 584 to 640 s each on 32 vCPUs (AMD EPYC).", "first relaxation of a capacitor with the learned potential PET-MAD, 5 runs (165 to 193 atoms): 17 to 26 s each on 8 vCPUs (AMD EPYC, Intel Xeon).", "r²SCAN+rVV10 relaxation of a capacitor in VASP, with steps from PET-MAD, 5 runs (165 to 193 atoms): 2,105 to 5,457 s each on 32 vCPUs (AMD EPYC).", "r²SCAN+rVV10 single point of a capacitor in VASP, with Bader charges by critic2 (193 atoms): 1,096 s on 32 vCPUs (Intel Xeon).", "PBEsol, LDA, RPBE single points of a capacitor in VASP (193 atoms): 1,627 s on 32 vCPUs (AMD EPYC).", "PBEsol single point of a capacitor in VASP (193 atoms): 1,120 s on 32 vCPUs (AMD EPYC).", "r²SCAN+rVV10 single point of a capacitor with spin in VASP (193 atoms): 4,869 s on 32 vCPUs (AMD EPYC).", "TASK single point of a capacitor in VASP (193 atoms): 1,204 s on 32 vCPUs (AMD EPYC).", "r²SCAN+rVV10 band edges and Berry phase of a crystal that repeats the film's middle in VASP (4 atoms): 45 s on 32 vCPUs (AMD EPYC)."]}